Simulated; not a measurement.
{"formula": "NbOCl3", "space_group": "P-42_1m", "property": "lattice thermal conductivity", "of": {"temperature_K": 300}, "method": {"name": "the phonons' Boltzmann equation with three-phonon, four-phonon and isotope scattering, and wave-like tunnelling between branches, on forces from r²SCAN+rVV10", "program": "The DFT code, phono3py 4.13 and FourPhonon 1.3, with our own scripts for the force constants", "known_error": "In our test of r²SCAN+rVV10 near 300 K on 14 crystals of layers or chains, and none of molecules, it was typically a factor of 1.4 from the measured value, and mostly too high."}, "notes": ["The conductivity is a mean over directions, for the perfect lattice as it is at 0 K, whether or not that survives to this temperature.", "The force constants were fitted to the forces in 70 randomly displaced supercells, with Born charges found by perturbation theory with r²SCAN.", "The strongest bonds set the cubic forces' share, which says little of a loosely held atom.", "The carriers' medians are weighted by the heat that each mode carries, and that of the free path needn't be the product of the other two. These medians follow whichever modes still carry the heat, so more scattering can raise them.", "Branches are counted from the lowest at each wavevector.", "The phonons' mesh has 325 wavevectors, and a listed mode's share of the heat is that of all its equivalent wavevectors together. The modes nearest Γ also stand for the longer waves that the mesh misses, so their shares, and those of the lowest frequencies, depend on the mesh. The four-phonon rates are sampled at random, so the lifetime and share of a mode that is scattered mostly that way can be far off.", "Tunnelling between branches is in the conductivity, and is left out of the shares of the heat and of the medians.", "An element's sites are numbered in the order in which the structure lists them.", "Wavevectors q are in the reciprocal axes of the conventional cell.", "The remaining notes are on the crystal's structure and ground state.", "The gap of a halide in r²SCAN+rVV10 is typically 25 to 35% too narrow, by our tests."], "caution": "Some of these results are doubtful; see the notes after them.", "structure": {"cell": {"a": 10.84, "c": 3.879}, "sites": [["Nb", "4e", 0.1276, 0.6276, 0.2025], ["O", "4e", 0.1154, 0.6154, 0.746], ["Cl", "4e", 0.3939, 0.8939, 0.7393], ["Cl", "8f", 0.107, 0.8363, 0.2532]], "relaxed_in": "r²SCAN+rVV10", "starting_structure": "a measured one from the Crystallography Open Database"}, "values": {"conductivity_W_per_m_K": 1.9, "conductivity_by_axis_W_per_m_K": {"a": null, "b": null, "c": 4.7}, "isotopically_pure_conductivity_W_per_m_K": 1.9, "conductivity_in_100_nm_grains_W_per_m_K": 1.7, "frequency_below_which_heat_is_carried_in_100_nm_grains_cm-1": {"50%": 200, "90%": 820}, "percent_of_heat_by_the_lowest_three_branches_in_100_nm_grains": 13, "lattice_thermal_diffusivity_mm2_per_s": 1.2, "isochoric_heat_capacity_MJ_per_m3_K": 1.58, "heat_carriers": {"median_free_path_nm": 9.7, "median_speed_km_per_s": 4.9, "median_lifetime_ps": 1.1, "percent_of_heat_capacity_that_carries_half_the_heat": 1.5}, "frequency_below_which_heat_is_carried_cm-1": {"50%": 185, "90%": 819}, "percent_of_heat_by_frequency_cm-1": {"0 to 100": 42, "100 to 200": 10, "200 to 300": 6, "300 to 400": 2, "400 to 500": 1, "500 to 600": 0, "600 to 700": 4, "700 to 800": 22, "800 to 900": 11, "over 900": 1}, "percent_of_heat_by_branch": {"1": 6, "2": 5, "3": 3, "4": 9, "5": 5, "6": 1, "7 to 60": 70}, "modes_that_carry_the_most_heat": [{"branch": 4, "at": "q = (1/5, 0, 1/13)", "equivalent_wavevectors": 8, "frequency_cm-1": 42, "speed_km_per_s": 5.6, "lifetime_ps": 7.7, "percent_of_heat": 5.0}, {"branch": 4, "at": "q = (0, 0, 1/13)", "equivalent_wavevectors": 2, "frequency_cm-1": 40, "speed_km_per_s": 6.2, "lifetime_ps": 13, "percent_of_heat": 3.1}, {"branch": 60, "at": "q = (1/5, 1/5, 1/13)", "equivalent_wavevectors": 8, "frequency_cm-1": 756, "speed_km_per_s": 22, "lifetime_ps": 1.0, "percent_of_heat": 2.7}, {"branch": 60, "at": "q = (2/5, 1/5, 1/13)", "equivalent_wavevectors": 16, "frequency_cm-1": 715, "speed_km_per_s": 16, "lifetime_ps": 0.74, "percent_of_heat": 2.4}, {"branch": 60, "at": "q = (1/5, 0, 1/13)", "equivalent_wavevectors": 8, "frequency_cm-1": 791, "speed_km_per_s": 24, "lifetime_ps": 0.8, "percent_of_heat": 2.4}, {"branch": 5, "at": "q = (1/5, 1/5, 1/13)", "equivalent_wavevectors": 8, "frequency_cm-1": 44, "speed_km_per_s": 4.4, "lifetime_ps": 5.3, "percent_of_heat": 1.9}, {"branch": 5, "at": "q = (2/5, 0, 1/13)", "equivalent_wavevectors": 8, "frequency_cm-1": 47, "speed_km_per_s": 4.7, "lifetime_ps": 4.3, "percent_of_heat": 1.5}, {"branch": 58, "at": "q = (2/5, 1/5, 2/13)", "equivalent_wavevectors": 16, "frequency_cm-1": 753, "speed_km_per_s": 11, "lifetime_ps": 0.9, "percent_of_heat": 1.4}], "heat_capacity_weighted_anharmonic_linewidth_percent_of_frequency": 3.7, "cubic_forces_at_classical_thermal_displacements_percent_of_harmonic": 17, "four_phonon_percent_of_heat_carrying_phonons_scattering": 24, "tunnelling_percent_of_conductivity": 8}, "ground_state": {"method": "r²SCAN+rVV10", "program": "dft", "energy_above_hull_meV_per_atom": 0, "magnetic_order": "none"}, "notes_on_the_results": {"notes": ["The lowest value by direction isn't settled, since much of it is tunnelling between modes, which this method overestimates across weakly bound layers or chains. So only the highest counts as a value.", "The conductivity would be 47% higher without four-phonon scattering, and 5% lower in the relaxation-time approximation.", "Our own correction for the longest sound waves, which phono3py's mesh samples poorly, gives 6% of the conductivity.", "The grains' walls are taken to scatter every phonon. The conductivity in grains includes 0.16 W/(m K) of tunnelling, which was calculated again with the walls' scattering added to the modes' widths.", "Tunnelling isn't calculated again for the mean values without four-phonon scattering and with one isotope of each element, but is held at 0.15 W/(m K).", "By the fitted force constants, the lowest optical mode at Γ is 27 cm⁻¹, moving the atoms mostly perpendicular to c, with 48% of its kinetic energy on Cl (42% on Cl2) and 45% on Nb; and the lowest mode of the waves that double the cell, at X, is 25 cm⁻¹, moving the atoms mostly perpendicular to c, with 48% of its kinetic energy on Cl (34% on Cl2 and 15% on Cl1) and 43% on Nb. Under 40 cm⁻¹ the fit can be off by tens of cm⁻¹, and can hide a weak instability. A mode can be low because its atoms are heavy, so these shares needn't show which atom is held most loosely.", "A separate calculation of its harmonic spectrum, by frozen waves, found no imaginary mode at its own wavevectors."]}, "run_times": {"this_property": ["Drawing of randomly displaced supercells: 2 s on 4 vCPUs (AMD EPYC).", "r²SCAN+rVV10 single point, 74 runs: from 8 s (100 atoms, 1 k-point) to 33 s (100 atoms, 2×2×2 k-mesh) on 16 vCPUs (AMD EPYC), summing to 19 min.", "r²SCAN DFPT permittivity and Born charges with their ground state (20 atoms, 24 k-points, further k-points of its own for the field's response): 27 s on 16 vCPUs (AMD EPYC).", "phono3py and FourPhonon, phonon Boltzmann transport with three-phonon scattering and randomly sampled four-phonon processes, after a fit of force constants to given forces (20 atoms, 325 three-phonon q-points): 5.7 min on 16 vCPUs (AMD EPYC).", "Together these used 6.6 vCPU-hours."]}}